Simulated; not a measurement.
{"formula": "Hf3Ni", "space_group": "Cmcm", "property": "Bader charges", "method": {"name": "r²SCAN, with Bader's analysis of the density", "program": "our DFT code", "known_error": "In our tests on over 100 crystals, our DFT code's and VASP's mean charges of an element differed by 0.01 e in the median, and by about 0.3 e at most, in perchlorates, where our DFT code's match a calculation with all the electrons."}, "notes": ["Sites are numbered by element in the order of the structure's list, and are given only where an element's atoms differ by 0.05 e or more.", "A Bader charge is not an oxidation state: in a salt it's usually smaller, and in an alloy it also counts how the atoms share the space.", "Our own script averages the atoms' charges, and gives any maximum of the density on a bond between two like atoms of a non-metal or metalloid to those atoms.", "Electrons between the atoms, as in an electride, count as an atom's unless the density has a maximum there.", "The values leave out spin–orbit coupling."], "structure": {"cell": {"a": 3.198, "b": 10.781, "c": 8.895}, "sites": [["Hf", "4c", 0, 0.075, 0.25], ["Hf", "8f", 0, 0.3672, 0.0542], ["Ni", "4c", 0, 0.7703, 0.25]], "relaxed_in": "r²SCAN", "starting_structure": "a calculated one from the Alexandria database"}, "values": {"mean_charges_e": {"Hf": 0.63, "Ni": -1.9}, "charges_of_unlike_sites_e": {"Hf1": 0.77, "Hf2": 0.57}, "mean_basin_volumes_Å3": {"Hf": 19.0, "Ni": 19.7}}, "ground_state": {"method": "r²SCAN", "program": "our DFT code", "energy_above_hull_meV_per_atom": 15, "magnetic_order": "none"}, "run_times": {"this_property": ["Our DFT code, r²SCAN single point with Bader charges (8 atoms, 648 k-points): 67 s on 4 vCPUs (AMD EPYC)."]}}